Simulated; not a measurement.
{"material": "amorphous Si₂N₂O", "defect": "holes trapped by the film itself, singly and as a closed-shell pair", "method": "These results are calculated by density functional theory, in the hybrid HSE06 unless a key names another functional. The film is modelled by 6 periodic cells, with no surface, which were chosen from 32 for a low energy, a wide gap and few dangling bonds. First the learned potential PET-MAD-S 1.6 quenched 1 from the melt at about 60 K/ps, with springs to keep hot anions from pairing; learned NEP potentials quenched 5 from the melt at about 4 K/ps and a chosen density, with springs against gas molecules, and the learned PET-MAD-S 1.6 annealed those. r²SCAN then aged each by keeping whichever of over 100 local disturbances lowered it, and r²SCAN+rVV10 relaxed it to zero stress. Plain r²SCAN then relaxed its atoms once more. Each site is one cell, with the deepest trap that was found in it at each charge. A pair can lie elsewhere than a single carrier, or switch several bonds, so U needn't be one trap's. Our plane-wave PAW DFT code relaxed each charge at fixed volume and spin, first in r²SCAN (500 eV) from distorted starts and from the neighbouring charges' structures, and then in HSE06 (450 eV) from the best of those, at the k-point (¼, ¼, ¼), with Γ too for the band edges. Spin–orbit coupling and zero-point motion are left out. Charged cells have Kumagai and Oba's correction, and vertical levels that of Gake et al., both in our own code, with the film's dielectric constants from perturbation theory in r²SCAN, at Γ in one to three of its cells. A carrier that is trapped away from the defect gets a point charge of its own, even in a neutral cell. Where such a neutral has one pair and no spin, the defect's point charge is shifted by the dipole of the ions' moves. With a distant carrier the correction is rough, and can be off by more than the error stated below.", "known_error": "In our tests, mostly on vacancies, H and main-group guests in oxides and nitrides, a site's thermodynamic level in HSE06 moved by 0.05 eV in VASP at the same structures (root mean square), by 0.2 in a cell four times as large, and by 0.2 with 60% more starts, which moved a mean of six sites by 0.1. Most hardly moved, and a few by 1 eV or more. Those starts moved HSE06's vertical levels by 0.4 eV, and formation energies in both HSE06 and r²SCAN by 0.2, apart from two sites in Si₃N₄. Where we compared them, HSE06's gaps of such cells lay from about 1.5 eV under measured ones (SiO₂ and AlN) to about 1 over (Nb₂O₅), so whether a level near an edge is in a real film's gap isn't settled.", "check_against_measurements": "We found no measured level of an identified defect in an amorphous nitride. In HSE06, eleven vertical levels in amorphous oxides were 0.9 eV from measured absorption, photoemission and detrapping energies (root mean square), which misses our bar of 0.6, though an absorption also has the attraction that these leave out. The error in a change was 1.2 eV, against 2.1 for predicting none. HSE06's thermodynamic levels in two silicate glasses failed against redox potentials in melts: under 80% of pairs were in order, and changes were worse than predicting none. A melt compensates each charge and these cells don't, and the errors follow the defect's charge, by about 1 eV for each unit.", "definitions": "A level is the Fermi level at which two relaxed charges are equal in energy, whatever barrier lies between them. A vertical level keeps the atoms of its first charge, and has no attraction between electron and hole. Each method's edges are its own highest filled and lowest empty levels of the same cell with nothing added. They can be tail states, and they and the film's own traps can lie on the miscoordinated atoms that a fast quench leaves. U is the level at which a charge gains an electron less that at which it loses one. A carrier counts as spread if under about half of it lies in a sphere of 15 atoms' volume. So small a cell can't hold a shallow, hydrogen-like state. A state with no unpaired electron is spin-restricted. Each method has its own state of each charge, which is the lowest that it found before any correction, except that one with a spread carrier has to be 0.7 eV lower to count. Charges that weren't tried can be lower, as the film itself can trap further carriers. A bond is any contact within 0.45 Å of the covalent radii's sum that no third atom bridges at over 80°. But two cations, or two anions, that have two N or O neighbours in common count as bonded only if they share a filled orbital near the gap.", "charges_tried": ["+2", "+1", "0"], "sites": 6, "levels": [{"charges": "+2/+1", "above_valence_edge_in_hse06_ev": {"mean": -0.5, "standard_deviation": 0.58, "sites": 5}, "below_conduction_edge_in_hse06_ev": {"mean": 5.27, "standard_deviation": 0.63, "sites": 5}, "above_valence_edge_by_site_in_hse06_ev": [-0.57, -1.03, null, -0.02, -1.09, 0.21], "above_valence_edge_in_r2scan_ev": {"mean": -1.07, "standard_deviation": 0.59, "sites": 3}, "notes_on_hse06": ["At 4 of the 6 sites it lies below the valence edge, so charge +2 is at best metastable.", "At 1 of the 6 sites there is no value, as two holes made no bond, and only the restriction on spin paired them."]}, {"charges": "+1/0", "above_valence_edge_in_hse06_ev": {"mean": 0.44, "standard_deviation": 0.3, "sites": 6}, "below_conduction_edge_in_hse06_ev": {"mean": 4.25, "standard_deviation": 0.46, "sites": 6}, "above_valence_edge_by_site_in_hse06_ev": [0.24, 0.25, 0.37, 0.38, 0.36, 1.03], "above_valence_edge_in_r2scan_ev": {"mean": -0.09, "standard_deviation": 0.27, "sites": 6}}, {"charges": "+2/0", "above_valence_edge_in_hse06_ev": {"mean": -0.02, "standard_deviation": 0.43, "sites": 5}, "below_conduction_edge_in_hse06_ev": {"mean": 4.8, "standard_deviation": 0.51, "sites": 5}, "above_valence_edge_by_site_in_hse06_ev": [-0.17, -0.39, null, 0.18, -0.36, 0.62], "above_valence_edge_in_r2scan_ev": {"mean": -0.51, "standard_deviation": 0.44, "sites": 3}, "notes_on_hse06": ["At 3 of the 6 sites it lies below the valence edge, so charge +2 is at best metastable.", "At 1 of the 6 sites there is no value, as two holes made no bond, and only the restriction on spin paired them."]}], "vertical_levels": [{"from_charge": "+2", "to_charge": "+1", "above_valence_edge_in_hse06_ev": {"mean": 3.65, "standard_deviation": 0.4, "sites": 5}, "below_conduction_edge_in_hse06_ev": {"mean": 1.13, "standard_deviation": 0.28, "sites": 5}, "above_valence_edge_by_site_in_hse06_ev": [4.2, 3.12, null, 3.55, 3.53, 3.84], "notes_on_hse06": ["At 1 of the 6 sites there is no value, as a carrier lay away from the defect, the orbital nearest the gap wasn't the defect's, the changed state wasn't found on it, or a calculation failed. Any mean leaves such sites out."]}, {"from_charge": "+1", "to_charge": "0", "above_valence_edge_in_hse06_ev": {"mean": 1.6, "standard_deviation": 0.43, "sites": 6}, "below_conduction_edge_in_hse06_ev": {"mean": 3.09, "standard_deviation": 0.56, "sites": 6}, "above_valence_edge_by_site_in_hse06_ev": [1.24, 1.24, 1.45, 1.85, 1.43, 2.35]}], "u_by_charge_in_hse06_ev": {"+1": {"mean": 0.95, "standard_deviation": 0.41, "sites": 5}}, "states_in_hse06": [{"charge": "+2", "sites_by_where_its_carriers_lie": {"bound": 5, "two holes that only the restriction on spin pairs": 1}, "sites_where_it_is_the_lowest_of_the_charges_tried_somewhere_in_the_gap": 1, "sites_by_unpaired_electrons": {"0": 5}, "sites_with_a_new_bond_between_anions": {"N–N": 4, "N–O": 1}}, {"charge": "+1", "sites_by_where_its_carriers_lie": {"bound": 6}, "sites_where_it_is_the_lowest_of_the_charges_tried_somewhere_in_the_gap": 6, "sites_by_unpaired_electrons": {"1": 6}, "sites_by_element_with_most_spin": {"N": 6}}, {"charge": "0", "sites_where_it_is_the_lowest_of_the_charges_tried_somewhere_in_the_gap": 6, "sites_by_unpaired_electrons": {"0": 6}}], "film": {"cells": 6, "atoms_in_a_cell": {"N": 44, "O": 22, "Si": 44}, "atoms_of_all_its_cells_by_number_of_bonds_in_r2scan": {"N": {"2": 3, "3": 257, "4": 4}, "O": {"2": 128, "3": 4}, "Si": {"4": 259, "5": 5}}, "density_in_r2scan_rvv10_g_per_cm3": 2.84, "static_dielectric_constant_in_r2scan": 6.31, "electronic_dielectric_constant_in_r2scan": 3.33, "gap_in_hse06_ev": 4.68, "gap_in_r2scan_ev": 3.73}, "run_times": ["a batch of r²SCAN relaxations in our DFT code, 45 runs (110 atoms): 11 to 402 s each on 16 vCPUs (AMD EPYC).", "a batch of r²SCAN single points in our DFT code, 6 runs (110 atoms): 8 to 13 s each on 16 vCPUs (AMD EPYC).", "a batch of HSE06 relaxations in our DFT code, 29 runs (110 atoms): 58 to 1,694 s each on 16 vCPUs (AMD EPYC).", "a batch of HSE06 single points in our DFT code, 12 runs (110 atoms): 23 to 221 s each on 16 vCPUs (AMD EPYC).", "a further r²SCAN relaxation in our DFT code, 10 runs (110 atoms): 99 to 216 s each on 4 vCPUs (Intel Xeon).", "a further HSE06 relaxation in our DFT code, 2 runs (110 atoms): 396 to 557 s each on 8 vCPUs (Intel Xeon).", "a further HSE06 relaxation in our DFT code (110 atoms): 1,201 s on 16 vCPUs (Intel Xeon).", "a further HSE06 single point in our DFT code (110 atoms): 299 s on 16 vCPUs (Intel Xeon)."]}